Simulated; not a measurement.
{"title": "SiH₃CH₃(g) → SiH₂CH₃* + H*, at the two atoms of one dimer (bare Ge and bare Ge) on otherwise Cl-covered Ge(001)-2×1", "sort": "dissociative adsorption", "process": "epitaxy on Ge from the vapour, or its doping, pretreatment or contamination", "equation": "SiH₃CH₃(g) → SiH₂CH₃* + H*", "surface": "Cl-covered Ge(001)-2×1: rows of dimers, eight to a cell. Each dangling bond bears Cl, except at the reacting site. The site is the two atoms of one dimer (Ge and Ge), which are bare. What it costs to uncover a site isn't counted. In the equation, * marks a group on the surface.", "molecules": ["methylsilane"], "series": [{"series": "dissociative adsorption, as the cover of the other sites changes (reaction: SiH₃CH₃(g) → SiH₂CH₃* + H*; crystal: Ge; face: (001)-2×1; at the two atoms of one dimer (bare Ge and bare Ge))", "what_changes": "the cover of the other sites", "here": "Cl"}, {"series": "dissociative adsorption, as the crystal changes (reaction: SiH₃CH₃(g) → SiH₂CH₃* + H*; face: (001)-2×1; cover of the other sites: Cl; site: the two atoms of one dimer)", "what_changes": "the crystal", "here": "Ge, at the two atoms of one dimer (bare Ge and bare Ge)"}, {"series": "dissociative adsorption, as the reaction changes (crystal: Ge; face: (001)-2×1; cover of the other sites: Cl; at the two atoms of one dimer (bare Ge and bare Ge))", "what_changes": "the reaction", "here": "SiH₃CH₃(g) → SiH₂CH₃* + H*"}], "method": {"slab": "The slab has 7 atomic layers, and was built at the bulk's r²SCAN+rVV10 lattice constants. Its lowest two layers are held, as is the underside's ending of H. The top's reconstruction and cover were chosen, and weren't tested against others. For this record DFT relaxed all but the 64 held atoms of the slab's 158 (Ge₁₁₂H₃₂Cl₁₄), in a periodic cell of 16.00 by 16.00 Å at 90° (2.56 nm²) that is 27.5 Å high.", "dft": "Plane-wave PAW DFT in our DFT code, with a cutoff of 510 eV (around which the plane waves fade out), the single k-point (0.25, 0.25), Gaussian smearing of 0.02 eV and a dipole correction. Each gas is one molecule in a box, at the same cutoff. Structures were converged on r²SCAN+rVV10's own forces, to 0.03 eV/Å unless a doubt says otherwise, by our optimiser, in which a learned potential only chooses the next point. Each energy is then a single point with a search for lower electronic states, magnetic ones included. The values in HSE06-D3(BJ), rev-vdW-DF2 and RPBE are such single points on r²SCAN+rVV10's structures, and not those methods' own minima or saddles. RPBE has no dispersion term, so can put a state that dispersion binds, as it does a large adsorbed molecule, far too high.", "search": "Paths were searched with the potential PET-MAD (PET-MAD-S 1.6, learned from r²SCAN without spin), with D3(BJ) added. From 2 choices of reacting atoms it relaxed 112 poses with the bonds half made, tried to climb from 22 of them to saddles, and drove the bonds from 26 other starts, and found 4 paths, repeats included. 2 of the lowest paths were then tried in DFT. The record gives one that runs downhill from the gas if there is one, and otherwise the lowest, preferring those without side reactions. Each saddle has a negative curvature in DFT, and was followed down on both sides. A lower path, or another reaction altogether, may exist. Any barrier between the gas and the path's start wasn't searched for in DFT.", "clusters": "A value “on a cluster” is the slab's in HSE06-D3(BJ), plus the named method's less HSE06-D3(BJ)'s on CH21ClGe10Si, which is cut from each structure around the reacting atoms, with H on its 15 cut bonds. A gas is its own cluster. Those runs are our DFT code's, all-electron and scalar-relativistic, with the functionals in x2c-TZVPPall with added diffuse functions, and with no counterpoise correction. Whatever the cluster leaves out, such as most of a molecule's binding by dispersion, stays the hybrid's. As a test of the cut, the change from r²SCAN+rVV10 to HSE06-D3(BJ) in the barrier differs by 0.05 eV between cluster and slab, or 6% of that value.", "zero_point_terms": "They are harmonic, from the vibrations of 14 atoms at and around the reacting bonds, with all the others held. Each is for r²SCAN+rVV10's own states, and needn't suit a method whose value is between others.", "warnings": "The optimiser's points go through the program's interface for dynamics, which can warn of a trajectory's energy whenever the search jumps to an unrelated structure. A real change of electronic state at a given structure shows against its single point, and is then listed as a doubt."}, "known_errors": ["This sort of step missed our check against measurements. Against 3 measured activation energies of hydrides' and HCl's sticking on Si(001) and Ge(001), with zero-point terms added and the lowest of our mechanisms for each, r²SCAN+rVV10 was off by 0.33 eV on average (98% of their mean size), and too low in each. On the same structures the error was 0.26 eV (77%) in HSE06-D3(BJ), 0.21 eV (62%) in rev-vdW-DF2, 0.19 eV (57%) in RPBE. An apparent activation energy of sticking is only a rough measure of the saddle's energy from the gas.", "In 94 random steps of this kind, a second search with two to four times the tries found a path more than 0.1 eV lower, or one with no barrier, in 6, where barriers averaged 1.0 eV. Six slower ones hadn't ended, and neither search can find a mechanism that wasn't among its routes.", "On our structures, mostly of non-metals, VASP's single points repeated 133 of r²SCAN+rVV10's barriers to 0.008 eV on average (1% of their mean size), and 159 reaction energies to 0.012 eV (1%). A finer k-mesh moved such values by under 0.01 eV on average (under 1%), and by 0.17 eV at most.", "Energies are electronic ones, extrapolated to no smearing, with no zero-point, thermal or entropy terms and no spin–orbit coupling. They hold for this slab and coverage, and the slab's size wasn't varied for this case."], "reacting_bonds": {"site_and_mechanism": "SiH₂CH₃ goes to a surface Ge atom and H to the other", "bonds_to_form": ["Si159–Ge11", "H164–Ge12"], "bonds_to_break": ["Si159–H164"]}, "outcome": "One saddle was found on the path.", "values": [{"quantity": "barrier", "definition": "The energy of the saddle less that of the adsorbed complex. The path itself starts 0.15 eV above the latter, and no barrier between those two was calculated.", "eV": {"r²SCAN+rVV10": 0.77, "HSE06-D3(BJ)": 0.82, "rev-vdW-DF2": 0.87, "RPBE": 0.6, "ωB97M-V on a cluster": 0.97}, "agreement": "The slab's 3 methods with dispersion span 0.10 eV, or 13% of r²SCAN+rVV10's value.", "zero_point_term_to_add_eV": {"r²SCAN+rVV10": -0.06}}, {"quantity": "saddle's energy from the gas", "definition": "The energy of the saddle less that of the reactants apart. It's negative where the saddle lies below the gas's level.", "eV": {"r²SCAN+rVV10": -0.18, "HSE06-D3(BJ)": -0.23, "rev-vdW-DF2": 0.05, "RPBE": 0.63, "ωB97M-V on a cluster": -0.03}, "agreement": "The slab's 3 methods with dispersion disagree on the sign, and span 0.28 eV, or 156% of r²SCAN+rVV10's value. RPBE, without dispersion, has the opposite sign to r²SCAN+rVV10.", "zero_point_term_to_add_eV": {"r²SCAN+rVV10": -0.01}}, {"quantity": "reverse barrier", "definition": "The energy of the saddle less that of the path's end.", "eV": {"r²SCAN+rVV10": 1.67, "HSE06-D3(BJ)": 1.7, "rev-vdW-DF2": 1.45, "RPBE": 1.46, "ωB97M-V on a cluster": 1.85}, "agreement": "The slab's 3 methods with dispersion span 0.25 eV, or 15% of r²SCAN+rVV10's value.", "zero_point_term_to_add_eV": {"r²SCAN+rVV10": -0.06}}, {"quantity": "adsorption energy", "definition": "The energy of the adsorbed complex less that of the reactants apart. It's negative where the gas binds, before it reacts. Only places near the reacting sites were searched.", "eV": {"r²SCAN+rVV10": -0.94, "HSE06-D3(BJ)": -1.04, "rev-vdW-DF2": -0.82, "RPBE": 0.03, "ωB97M-V on a cluster": -1.0}, "agreement": "The slab's 3 methods with dispersion agree on the sign, and span 0.22 eV, or 23% of r²SCAN+rVV10's value.", "zero_point_term_to_add_eV": {"r²SCAN+rVV10": 0.04}}, {"quantity": "reaction energy", "definition": "The energy of the path's end less that of the reactants apart. It's negative where the step releases energy. The product is the minimum in which this path ends, and may not be the lowest.", "eV": {"r²SCAN+rVV10": -1.84, "HSE06-D3(BJ)": -1.92, "rev-vdW-DF2": -1.4, "RPBE": -0.83, "ωB97M-V on a cluster": -1.88}, "agreement": "The slab's 3 methods with dispersion agree on the sign, and span 0.52 eV, or 28% of r²SCAN+rVV10's value. RPBE, without dispersion, has the same sign as r²SCAN+rVV10.", "zero_point_term_to_add_eV": {"r²SCAN+rVV10": 0.05}}], "rate_constants": {"about": "log₁₀ of rates in s⁻¹ over one saddle at one site, by harmonic transition-state theory. Each takes its method's energies, and r²SCAN+rVV10's quantum vibrations of the atoms that the zero-point terms cover, with those under 50 cm⁻¹ raised to that. The spread is that of the methods with dispersion. It isn't the whole error, since tunnelling, other paths, anharmonic motion and the other atoms' entropy are left out. None is given where a barrier is too low for the theory, or from a molecule that the method binds by under 3kT. They haven't been checked against measurements, and aren't rates of growth or etching.", "tables": [{"of": "From the gas over the saddle. It's for a free site and an ideal gas at 1 Torr, and holds while adsorbed molecules mostly desorb again. None is given where they would mostly fill the site.", "rates": [{"celsius": 300, "log10_per_second": {"r²SCAN+rVV10": 2.8, "HSE06-D3(BJ)": 3.3, "rev-vdW-DF2": 0.9, "RPBE": -4.2, "ωB97M-V on a cluster": 1.6}, "spread_in_decades": 2.4}, {"celsius": 400, "log10_per_second": {"r²SCAN+rVV10": 2.7, "HSE06-D3(BJ)": 3.1, "rev-vdW-DF2": 1.0, "RPBE": -3.3, "ωB97M-V on a cluster": 1.6}, "spread_in_decades": 2.1}, {"celsius": 500, "log10_per_second": {"r²SCAN+rVV10": 2.6, "HSE06-D3(BJ)": 2.9, "rev-vdW-DF2": 1.2, "RPBE": -2.6, "ωB97M-V on a cluster": 1.7}, "spread_in_decades": 1.7}]}, {"of": "From the adsorbed complex over the saddle. The molecule can desorb instead, so this doesn't rank gases by how readily they react.", "rates": [{"celsius": 300, "log10_per_second": {"r²SCAN+rVV10": 6.2, "HSE06-D3(BJ)": 5.8, "rev-vdW-DF2": 5.3, "RPBE": null, "ωB97M-V on a cluster": 4.4}, "spread_in_decades": 1.8}, {"celsius": 400, "log10_per_second": {"r²SCAN+rVV10": 7.2, "HSE06-D3(BJ)": 6.8, "rev-vdW-DF2": 6.4, "RPBE": null, "ωB97M-V on a cluster": 5.6}, "spread_in_decades": 1.6}, {"celsius": 500, "log10_per_second": {"r²SCAN+rVV10": 7.9, "HSE06-D3(BJ)": 7.6, "rev-vdW-DF2": 7.2, "RPBE": null, "ωB97M-V on a cluster": 6.6}, "spread_in_decades": 1.3}]}, {"of": "Backwards from the path's end over the saddle.", "rates": [{"celsius": 300, "log10_per_second": {"r²SCAN+rVV10": -1.0, "HSE06-D3(BJ)": -1.3, "rev-vdW-DF2": 0.9, "RPBE": 0.8, "ωB97M-V on a cluster": -2.6}, "spread_in_decades": 3.5}, {"celsius": 400, "log10_per_second": {"r²SCAN+rVV10": 1.1, "HSE06-D3(BJ)": 0.9, "rev-vdW-DF2": 2.8, "RPBE": 2.7, "ωB97M-V on a cluster": -0.2}, "spread_in_decades": 3.0}, {"celsius": 500, "log10_per_second": {"r²SCAN+rVV10": 2.7, "HSE06-D3(BJ)": 2.5, "rev-vdW-DF2": 4.1, "RPBE": 4.1, "ωB97M-V on a cluster": 1.5}, "spread_in_decades": 2.6}]}]}, "states": {"about": "All of these are r²SCAN+rVV10's, unless a key names another method. An atom's number is its place in the cell, and a bonded neighbour is any atom within about 1.3 times the sum of the covalent radii, which at a saddle can be a mere contact. Energies count from the surface before the step, with any arriving gas far away. An imaginary wavenumber is from DFT's curvature along a direction that the optimiser's model gave, so its size is a lower limit. Stiff vibrations are the harmonic ones above 1300 cm⁻¹, of the atoms around the reacting bonds alone. Bader's charges are left out where their basins were doubtful, and on a slab with covalent bonds between like atoms, where their signs can mislead. Löwdin's are on another scale, and are too positive by the electrons that their orbitals miss, as their mean shows. A slab's gap and edges are those of the whole thin slab at its k-points, surface states and underside included, so they aren't the material's own. Those points omit Γ, so they can overstate even the slab's gap, and serve only to compare states. Where a molecule has no bound empty level, its LUMO is a state of its box. The dipole is the whole cell's, and is positive where its positive end is on top.", "in_order": [{"state": "the surface before the step", "is": "a minimum", "bonded_neighbours_Å": {"Ge11": "Ge23 2.43, Ge27 2.44, Ge12 2.53", "Ge12": "Ge11 2.53, Ge28 2.53, Ge24 2.53"}, "loewdin_charges_e": {"Ge11": 0.26, "Ge12": 0.01, "mean of all atoms": 0.03}, "gap_eV": {"r²SCAN+rVV10": 1.1, "HSE06-D3(BJ)": 1.51}, "band_edges_from_the_vacuum_eV": {"r²SCAN+rVV10": {"highest_filled": -6.46, "lowest_empty": -5.36}, "HSE06-D3(BJ)": {"highest_filled": -6.7, "lowest_empty": -5.19}}, "dipole_e_Å": -1.9}, {"state": "the arriving gas", "is": "a molecule of SiCH₆", "lengths_Å": {"Si159–H164": 1.48}, "stiff_vibrations_per_cm": [1457, 1458, 2216, 2217, 2221, 3039, 3117, 3118], "bonded_neighbours_Å": {"Si159": "H166 1.48, H165 1.48, H164 1.48, C160 1.87", "H164": "Si159 1.48"}, "loewdin_charges_e": {"Si159": 0.74, "H164": -0.1, "mean of all atoms": 0.04}, "homo_lumo_gap_eV": {"r²SCAN+rVV10": 8.06, "HSE06-D3(BJ)": 8.33}}, {"state": "the adsorbed complex", "is": "a minimum off the path, the lowest that was found with the gas whole, which may lie at another site", "energy_eV": -0.94, "lengths_Å": {"Si159–H164": 1.68, "H164–Ge11": 1.7, "Si159–Cl154": 2.68}, "stiff_vibrations_per_cm": [1439, 1446, 1633, 2244, 2270, 3042, 3127, 3135], "bonded_neighbours_Å": {"Ge11": "H164 1.70, Ge27 2.45, Ge23 2.45, Ge12 2.59", "Cl154": "Ge10 2.23, Si159 2.68", "Si159": "H165 1.47, H166 1.47, H164 1.68, C160 1.85, Cl154 2.68", "H164": "Si159 1.68, Ge11 1.70"}, "loewdin_charges_e": {"Ge11": 0.19, "Cl154": -0.17, "Si159": 0.85, "H164": -0.09, "mean of all atoms": 0.03}, "gap_eV": {"r²SCAN+rVV10": 1.7, "HSE06-D3(BJ)": 2.09}, "dipole_e_Å": -1.43, "other_bonds_since_the_reactants": "Ge11–H164 and Cl154–Si159 formed"}, {"state": "the path's start", "is": "a minimum", "energy_eV": -0.79, "lengths_Å": {"Si159–Ge11": 3.85, "H164–Ge12": 1.82, "Si159–H164": 1.58}}, {"state": "the saddle", "is": "a saddle", "energy_eV": -0.18, "lengths_Å": {"Si159–Ge11": 2.85, "H164–Ge12": 1.62, "Si159–H164": 1.91}, "angles_deg": {"H164–Si159–Ge11": 77, "Si159–H164–Ge12": 119}, "imaginary_wavenumber_per_cm": 267, "stiff_vibrations_per_cm": [1424, 1441, 1731, 2180, 2255, 3015, 3099, 3135], "bonded_neighbours_Å": {"Ge11": "Ge23 2.49, Ge27 2.49, Ge12 2.51, Si159 2.85", "Ge12": "H164 1.62, Ge28 2.44, Ge24 2.45, Ge11 2.51", "Si159": "H166 1.48, H165 1.49, C160 1.85, Ge11 2.85", "H164": "Ge12 1.62"}, "loewdin_charges_e": {"Ge11": -0.11, "Ge12": 0.13, "Si159": 0.83, "H164": -0.03, "mean of all atoms": 0.03}, "gap_eV": {"r²SCAN+rVV10": 1.7, "HSE06-D3(BJ)": 2.09}, "dipole_e_Å": -1.46}, {"state": "the path's end", "is": "a minimum", "energy_eV": -1.84, "lengths_Å": {"Si159–Ge11": 2.4, "H164–Ge12": 1.53, "Si159–H164": 3.39}, "stiff_vibrations_per_cm": [1443, 1446, 2087, 2204, 2212, 3039, 3112, 3130], "bonded_neighbours_Å": {"Ge11": "Si159 2.40, Ge27 2.46, Ge23 2.46, Ge12 2.51", "Ge12": "H164 1.53, Ge24 2.43, Ge28 2.43, Ge11 2.51", "Si159": "H166 1.49, H165 1.49, C160 1.85, Ge11 2.40", "H164": "Ge12 1.53"}, "loewdin_charges_e": {"Ge11": -0.02, "Ge12": 0.12, "Si159": 0.67, "H164": 0.01, "mean of all atoms": 0.03}, "gap_eV": {"r²SCAN+rVV10": 1.75, "HSE06-D3(BJ)": 2.16}, "dipole_e_Å": -1.62}]}, "structures": {"about": "Positions in Å of the reacting groups and the atoms that hold them, with the vacuum along +z. The slab is periodic in its plane, so two bonded atoms may be printed a cell apart. The minima and saddles are r²SCAN+rVV10's.", "the path's start": "Ge11 8.49 8.01 15.83; Ge12 10.98 8.00 15.18; Ge23 8.11 6.16 14.14; Ge24 11.90 6.01 14.07; Ge27 8.11 9.84 14.13; Ge28 11.91 9.99 14.07; Si159 11.49 7.58 18.21; C160 10.83 9.06 19.08; H161 10.49 8.76 20.07; H162 11.60 9.83 19.20; H163 9.98 9.50 18.55; H164 11.90 8.03 16.75; H165 12.79 7.07 18.70; H166 10.50 6.50 18.00", "the saddle": "Ge11 8.62 8.01 15.65; Ge12 11.09 8.00 15.20; Ge23 8.11 6.11 14.12; Ge24 11.91 6.00 14.06; Ge27 8.10 9.89 14.11; Ge28 11.90 10.01 14.05; Si159 10.12 7.70 18.06; C160 8.97 8.84 18.96; H161 9.16 8.73 20.03; H162 9.16 9.88 18.69; H163 7.92 8.62 18.74; H164 11.48 8.02 16.77; H165 11.43 7.80 18.75; H166 9.79 6.27 17.89", "the path's end": "Ge11 8.77 8.00 15.48; Ge12 11.27 8.00 15.34; Ge23 8.12 6.06 14.11; Ge24 11.90 6.03 14.06; Ge27 8.12 9.94 14.11; Ge28 11.90 9.97 14.06; Si159 8.68 8.05 17.87; C160 7.03 8.15 18.71; H161 7.18 8.21 19.79; H162 6.48 9.04 18.39; H163 6.43 7.27 18.50; H164 11.88 8.00 16.74; H165 9.54 9.23 18.15; H166 9.44 6.82 18.23"}, "run_times": ["relaxations with the learned potential PET-MAD and D3(BJ) (158 atoms): 47 s on 8 vCPUs (AMD EPYC).", "r²SCAN+rVV10 relaxation in our DFT code, with the learned potential PET-MAD choosing the steps, 6 runs (158 to 166 atoms): 113 to 601 s each on 16 vCPUs (AMD EPYC, Intel Xeon).", "r²SCAN+rVV10 single point in our DFT code, with a search for lower electronic states, 9 runs (158 to 166 atoms): 208 to 659 s each on 16 vCPUs (AMD EPYC, Intel Xeon).", "search for the step's paths with the learned potential PET-MAD and D3(BJ) (166 atoms): 8,851 s on 16 vCPUs (AMD EPYC).", "r²SCAN+rVV10 relaxation of a molecule in our DFT code, with the learned potential PET-MAD choosing the steps (8 atoms): 19 s on 8 vCPUs (AMD EPYC).", "r²SCAN+rVV10 single point of a molecule in our DFT code, with a search for lower electronic states (8 atoms): 18 s on 8 vCPUs (AMD EPYC).", "r²SCAN+rVV10 search for saddles and their ends in our DFT code, with the learned potential PET-MAD choosing the steps (166 atoms): 3,066 s on 16 vCPUs (Intel Xeon).", "rev-vdW-DF2 single point of a molecule in our DFT code, with a search for lower electronic states (8 atoms): 14 s on 8 vCPUs (AMD EPYC).", "RPBE single point of a molecule in our DFT code, with a search for lower electronic states (8 atoms): 9 s on 8 vCPUs (AMD EPYC).", "HSE06-D3(BJ) single point of a molecule in our DFT code, with a search for lower electronic states (8 atoms): 14 s on 8 vCPUs (AMD EPYC).", "rev-vdW-DF2 single point in our DFT code, with a search for lower electronic states (158 atoms): 143 s on 16 vCPUs (AMD EPYC).", "RPBE single point in our DFT code, with a search for lower electronic states (158 atoms): 155 s on 16 vCPUs (AMD EPYC).", "HSE06-D3(BJ) single point in our DFT code, with a search for lower electronic states (158 atoms): 40 s on one H200.", "rev-vdW-DF2 single points on 3 structures in our DFT code, with a search for lower electronic states (166 atoms): 1,004 s on 16 vCPUs (Intel Xeon).", "RPBE single points on 3 structures in our DFT code, with a search for lower electronic states (166 atoms): 661 s on 16 vCPUs (AMD EPYC).", "HSE06-D3(BJ) single points on 3 structures in our DFT code, with a search for lower electronic states (166 atoms): 124 s on one H200.", "r²SCAN+rVV10 force constants by finite differences in our DFT code, 4 runs (158 to 166 atoms): 837 to 3,245 s each on 16 vCPUs (AMD EPYC).", "r²SCAN+rVV10 force constants by finite differences in our DFT code (8 atoms): 98 s on 8 vCPUs (AMD EPYC).", "single points of a molecule or a capped cluster in HSE06-D3(BJ), ωB97M-V, r²SCAN+rVV10, in a triple-zeta basis, in our DFT code, 4 runs (26 to 34 atoms): 33 to 61 s each on 16 vCPUs (AMD EPYC, Intel Xeon).", "single points of a molecule or a capped cluster in HSE06-D3(BJ), ωB97M-V, r²SCAN+rVV10, in a triple-zeta basis, in our DFT code (8 atoms): 5 s on 8 vCPUs (AMD EPYC)."]}